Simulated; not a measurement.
{"step": "SiBrI* → SiI* + Br*", "face": "tetragonal WSi₂(112)", "about": "Part of a network of reactions for the thermal atomic layer deposition of WSi2 on itself. The slab was cut from the crystal at rev-vdW-DF2's lattice (a = 3.226, c = 7.858 Å), and is 8.4 Å thick, with its lowest 57% of atoms held and Si outermost. In rev-vdW-DF2 it had the lowest surface energy of 19 endings of 9 low-index faces that aren't polar, each in its smallest cell, at chemical potentials midway between those of the film's equilibria with its two neighbouring solids. In rev-vdW-DF2's tests of this slab with Cl, CO and an adatom, a finer k-mesh than the energies' moved an energy of adsorption by up to 0.005 eV (0.3%), a wider cell (where the site was the same) by 0.04 eV (2.4%), and more held layers by 0.09 eV (5.5%), where the percentages are of those energies' mean size. Its outer atoms shift off their symmetric places, in patterns that lie within 0.02 eV a cell of one another. The film is taken to be this form of the crystal, though it may grow in another, or be amorphous.", "method": "Plane-wave PAW DFT in our DFT code. rev-vdW-DF2 made the structures and vibrations, from starts that learned potentials proposed, and r²SCAN+rVV10, optB88-vdW and RPBE are single points on those structures. optB88-vdW is close kin to rev-vdW-DF2, so their agreement shows little, and RPBE has no dispersion, so it binds large fragments too weakly. A star marks what is adsorbed. Each fragment is alone in its cell on a clean face, where a film that grows is crowded and rough. Energies are electronic, with no zero-point energy unless they say so. The slab is W24Si60, with its lowest 48 atoms held, in a cell of 1.24 nm² by 25 Å, with a dipole correction. Its k-mesh is 2×2 shifted for structures and 3×3 for energies, which are extrapolated from a Gaussian smearing of 0.2 eV. Each energy had a search for lower electronic states. rev-vdW-DF2's also tested for a magnet, and the other methods have spin only where it found one. Wavenumbers are with the slab held still, so by the reduced mass the stretch of a bond to one of its atoms is too low, by up to about half where that atom is much the lighter. Reactants and products are each at their lowest found, and apart, from runs that aren't among those timed here. Atoms count as bonded within 1.22 times the sum of their covalent radii plus 0.1 Å, and hollows of different stacking aren't told apart.", "search": "The learned potential PET-MAD began 18 scans and 40 guesses with the bonds half made, and refined the lowest, which it also tried at 24 other places. Another learned potential climbed from 32 copies of the lowest tops. DFT tried 3 of the lowest paths, and a lower one may exist. Moves between sites and conformers are taken to be faster than the step. One calculator jumped between all these structures, which is the likely cause of any warning on its trajectory's energy.", "known_errors": ["Against 15 barriers of small molecules on Ru, Rh, Ir and NiAl, derived from measurements (three are those of functionals that match molecular beams, one of them RPBE), the mean absolute error was 0.41 eV (46% of the mean size) in rev-vdW-DF2, 0.50 (55%) in r²SCAN+rVV10, 0.35 (39%) in optB88-vdW and 0.16 (18%) in RPBE. On average rev-vdW-DF2 put the 7 from the gas 0.56 eV (77%) too low, the 5 splittings on the surface 0.29 eV (31%) too low and the 3 recombinations 0.28 eV (22%) too high. In rev-vdW-DF2, 29 differences between them of over 0.2 eV (0.87 on average) were 58% off, and 86% had the right sign. So rev-vdW-DF2 missed our pass mark (0.2 eV and 25%, with differences under 50% off and 85% right in sign). RPBE met it. Trends between faces are barely tested. No measured case had a halogen, a precursor or a large ligand, or was on Mo or a silicide.", "A random 162 steps were searched again on PET-MAD alone, about three times as hard and from another seed. In rev-vdW-DF2 its top was over 0.1 eV lower (about 14% of a typical barrier) in 24, and that much higher in 11. Only 10 of the lower ones were converged saddles that lead to the products, and those were at most 0.5 eV lower.", "As a test of the program alone, VASP made r²SCAN+rVV10 single points on the same structures for 1099 steps of smaller fragments without spin. Its barriers differed from our DFT code's by a mean 0.004 eV (0.6% of their mean size), and by at most 0.03."], "outcome": "The top is a saddle that was converged on DFT's forces, with a negative curvature along its mode. DFT relaxations from its two sides gave the structures before and after it. Those could stop at 0.05 eV/Å, so either may be a shelf and no true minimum.", "top_above_the_reactants_eV": {"rev-vdW-DF2": 0.25, "r²SCAN+rVV10": 0.29, "optB88-vdW": 0.29, "RPBE": 0.29, "range": "0.04 eV, 14% of their mean size (0.04 eV without RPBE)"}, "reaction_energy_eV": {"rev-vdW-DF2": -0.32, "r²SCAN+rVV10": -0.38, "optB88-vdW": -0.32, "RPBE": -0.48, "range": "0.16 eV, 43% of their mean size (0.06 eV without RPBE)", "signs": "agree"}, "rates": {"about": "By transition-state theory, at kT/h over the highest in free energy of the top and the two sides, with no tunnelling, diffusion or count of equivalent paths. Where two fragments meet, a constant is per site, and is to be multiplied by both coverages. The adsorbate's atoms vibrate harmonically on a rigid slab, with imaginary modes and those under 50 cm⁻¹ raised to that, which understates the entropy of what is loosely bound.", "°C": [200, 300, 400], "forward": {"rev-vdW-DF2_zero_point_change_to_the_top_eV": -0.01, "rev-vdW-DF2_prefactor_over_the_top_at_300_°C_per_s": "2.0e+12", "log10_rate_constant_per_s": {"rev-vdW-DF2": [9.7, 10.2, 10.5], "r²SCAN+rVV10": [9.4, 9.9, 10.3], "optB88-vdW": [9.3, 9.8, 10.2], "RPBE": [9.3, 9.8, 10.2], "range": [0.4, 0.4, 0.3], "range_without_RPBE": [0.4, 0.4, 0.3]}}, "backward": {"rev-vdW-DF2_zero_point_change_to_the_top_eV": -0.01, "rev-vdW-DF2_prefactor_over_the_top_at_300_°C_per_s": "2.0e+12", "log10_rate_constant_per_s": {"rev-vdW-DF2": [6.3, 7.3, 8.1], "r²SCAN+rVV10": [5.3, 6.5, 7.4], "optB88-vdW": [5.9, 7.0, 7.8], "RPBE": [4.2, 5.6, 6.6], "range": [2.1, 1.7, 1.5], "range_without_RPBE": [1.0, 0.8, 0.7]}}}, "in_rev-vdW-DF2": {"apart": {"SiBrI*": "Si to 1 Si and 1 W", "Br*": "Br to 1 Si", "SiI*": "Si to 2 Si and 1 W"}, "along_the_path": {"before": {"eV_against_the_top_on_the_structures_mesh": -0.25, "parting_Br1–Si2_Å": 2.28, "bonded": "Si to 1 Si and 1 W"}, "top": {"eV_against_the_top_on_the_structures_mesh": 0.0, "parting_Br1–Si2_Å": 2.52, "bonded": "Br to 1 Si; Si to 1 Si and 1 W"}, "after": {"eV_against_the_top_on_the_structures_mesh": -0.24, "parting_Br1–Si2_Å": 3.36, "bonded": "Br to 1 Si; Si to 1 Si and 1 W; I to 1 Si"}}, "at_the_top": {"bonds_to_the_slab_Å": {"Br1–Si(s)": [2.64], "Si2–Si(s)": [2.31], "Si2–W(s)": [2.49]}, "own_bonds_Å": {"Br1–Si2": 2.52, "Si2–I3": 2.5}, "bader_charge_e": -0.27, "bader_charges_e": {"Br1": -0.5, "Si2": 0.64, "I3": -0.41}, "work_function_eV": {"clean": 4.63, "with_it": 4.7}, "d_band_centre_of_the_bonded_atoms_when_clean_eV": -0.31, "largest_move_of_a_slab_atom_Å": 0.3, "wavenumbers_cm-1": "37i 29 38 63 91 121 215 283 389", "structure_Å": "Br1 0.00 0.00 2.52; Si2 -1.98 -0.93 1.25; I3 -3.73 0.11 2.71; Si(s) 0.56 0.59 0.01; W(s) -1.45 -0.77 -1.17; Si(s) -2.78 -2.77 0.12"}}, "run_times": ["a search for a fragment's poses with the learned potential PET-MAD (87 atoms): 355 s on 16 vCPUs (AMD EPYC).", "a search for a step's saddles with the learned potential PET-MAD (87 atoms): 577 s on 16 vCPUs (Intel Xeon).", "rev-vdW-DF2 search for a saddle and its ends in our DFT code, with the learned potential PET-MAD choosing the steps (87 atoms): 544 s on 16 vCPUs (AMD EPYC).", "rev-vdW-DF2 relaxation of a slab in our DFT code (84 atoms): 26 s on 16 vCPUs (AMD EPYC).", "rev-vdW-DF2 single point on a slab in our DFT code, with a search for lower electronic states, 3 runs (84 to 87 atoms): 16 to 327 s each on 16 vCPUs (AMD EPYC, Intel Xeon).", "r²SCAN+rVV10 single point on a slab in our DFT code, with a search for lower electronic states, 2 runs (84 to 87 atoms): 82 to 167 s each on 16 vCPUs (AMD EPYC).", "optB88-vdW single point on a slab in our DFT code, with a search for lower electronic states, 2 runs (84 to 87 atoms): 29 to 72 s each on 16 vCPUs (AMD EPYC, Intel Xeon).", "RPBE single point on a slab in our DFT code, with a search for lower electronic states, 2 runs (84 to 87 atoms): 19 to 55 s each on 16 vCPUs (AMD EPYC, Intel Xeon).", "searches for saddles and their ends with a learned potential, and not DFT (87 atoms): 18 s on one shared H100.", "rev-vdW-DF2 force constants of an adsorbate by finite differences in our DFT code (87 atoms): 261 s on 16 vCPUs (Intel Xeon)."]}